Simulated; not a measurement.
{"material": "amorphous Si₅₃Al₄₇ oxynitride with 50% N", "family": "silicate glasses and oxynitrides", "design": {"base": "Si", "second": "Al", "second_percent": 47, "third": null, "third_percent": 0, "fourth": null, "fourth_percent": 0, "nitrogen": 50}, "nominal_atomic_percent": {"Al": 19.49, "N": 29.27, "O": 29.27, "Si": 21.97}, "method": "One cell of this glass, which learned potentials quenched from the melt and DFT then relaxed. One cell's values scatter about the glass's. Springs kept the hot anions from pairing. So fast a quench leaves more disorder than a real glass has, and the composition may really crystallise or unmix. VASP then calculated the cells in r²SCAN+rVV10 at one k-point, without spin. A cell counts as relaxed if no force is over 0.15 eV/Å. A learned potential proposes how the ions follow a strain or a field, and directions in which it slides are pinned. That can leave one cell's modulus a fifth too high. The moduli are Voigt's averages, an upper bound. Neighbours are counted within 1.32 times the cation's usual distance to its three nearest anions, and their means are over the cations. The mean bond length averages each kind of bond's median. The formation energy is from the elements' crystals and molecules, whose runs had their own cutoff and k-meshes, with no correction. The electrons' responses are plain r²SCAN's. The spectrum is of independent electrons on a finer mesh, with the empty bands raised by HSE06's shift. Tauc's line is fitted where α is 30,000 to 200,000 per cm, and no gap is given where it ends well below the cells' lowest transitions. The index is at 633 nm, from ε∞ in a finite field, with that spectrum's dispersion.", "check_against_measurements": {"summary": "Against measurements on dense films and bulk glasses of oxides and oxynitrides, this method's mean error, and its root-mean-square error in a change, were: density 1% low and 5% (45 cases); Young's modulus 18% low and 21% (29 cases); index 1% high and 3% (34 cases); dielectric constant κ 3% low and 37% (76 cases); Tauc gap 13% low and 23% (31 cases, and 1 with no value). Over amorphous materials of all sorts, they were 1% high and 2% for 50 bond lengths, and 1% high and 13% for 53 coordination numbers. No formation energy or thermal conductivity was compared.", "properties": {"density": {"bar": "met", "least_change_taken_as_resolved": "12%"}, "Young's modulus": {"bar": "missed, with an error in a change of 21% (23% among films), against a bar of 11% and 64% for predicting no change", "least_change_taken_as_resolved": "26%"}, "refractive index": {"bar": "missed, with an error in a change of 4.1% among films, against a bar of 3.5% and 19% for predicting no change", "least_change_taken_as_resolved": "7%"}, "dielectric constant κ": {"bar": "missed, with an error in a change of 37% (45% among films), against a bar of 15% and 90% for predicting no change", "least_change_taken_as_resolved": "57%"}, "Tauc gap": {"bar": "missed, with an error in a change of 23%, against a bar of 9% and 39% for predicting no change", "least_change_taken_as_resolved": "26%"}, "mean bond length": {"bar": "missed, with an error in a change of 2.7% among films, against a bar of 2% and 22% for predicting no change", "least_change_taken_as_resolved": "4%"}, "mean coordination number": {"bar": "missed, with an error in a change of 13% (15% among films), against a bar of 10% and 69% for predicting no change", "least_change_taken_as_resolved": "17%"}}}, "atoms_in_the_cell": {"Al": 20, "N": 28, "O": 30, "Si": 21}, "density_g_per_cm3": 3.004, "youngs_modulus_gpa": 200.106, "mean_coordination": 4.293, "mean_bond_length_angstrom": 1.781, "formation_energy_ev_per_atom": -2.122, "bulk_modulus_gpa": 135.422, "shear_modulus_gpa": 79.805, "failures": [], "structure_from_the_learned_potential": {"cubic_cell_side_angstrom": 10.354, "positions_angstrom": {"Al": [[4.853, 9.164, 0.882], [6.01, 1.542, 9.81], [6.439, 2.405, 6.733], [8.896, 8.055, 5.017], [0.525, 1.453, 1.069], [4.793, 5.936, 7.247], [4.374, 8.165, 3.328], [3.859, 3.199, 8.051], [7.473, 9.133, 2.776], [8.637, 4.737, 2.514], [1.793, 9.864, 10.096], [7.752, 1.73, 1.886], [6.28, 4.904, 4.653], [8.788, 5.405, 9.876], [5.204, 0.911, 2.459], [8.756, 3.056, 4.657], [9.236, 0.627, 6.528], [8.543, 2.599, 8.762], [0.995, 8.905, 5.137], [0.907, 4.077, 0.73]], "N": [[0.299, 7.243, 4.368], [7.261, 8.07, 4.276], [4.525, 4.765, 9.009], [1.314, 10.253, 3.866], [7.465, 3.821, 5.805], [5.844, 7.864, 1.893], [9.951, 4.45, 4.141], [9.894, 1.706, 7.817], [6.634, 2.978, 8.617], [8.9, 4.429, 8.368], [9.728, 6.936, 9.927], [4.248, 1.891, 9.22], [3.984, 9.66, 2.424], [2.057, 3.126, 7.664], [3.67, 9.455, 9.795], [4.668, 8.581, 5.089], [7.398, 0.831, 6.662], [6.709, 5.177, 2.769], [2.227, 3.43, 4.814], [8.054, 1.452, 0.01], [6.97, 5.518, 0.086], [3.749, 1.534, 3.497], [4.95, 3.865, 3.98], [8.785, 6.297, 6.039], [8.36, 9.056, 1.044], [0.729, 7.613, 1.546], [4.097, 7.554, 7.678], [1.928, 5.375, 10.326]], "O": [[9.157, 9.406, 3.597], [9.815, 9.336, 6.016], [8.468, 6.647, 2.001], [0.99, 5.344, 6.308], [0.786, 2.598, 10.057], [0.034, 10.35, 10.296], [2.856, 7.342, 3.345], [5.63, 0.376, 0.789], [6.581, 5.52, 7.749], [5.727, 6.276, 5.645], [3.59, 4.841, 6.603], [9.626, 1.149, 2.258], [8.315, 9.623, 8.674], [3.889, 10.228, 7.087], [4.285, 4.693, 1.385], [9.538, 4.476, 0.957], [5.833, 0.002, 8.688], [8.182, 3.052, 2.991], [2.144, 8.511, 6.263], [1.998, 0.528, 1.339], [3.98, 6.968, 0.029], [6.729, 8.468, 6.926], [1.515, 5.322, 2.733], [9.551, 1.452, 4.859], [4.65, 2.515, 6.225], [1.97, 0.621, 8.704], [6.913, 0.503, 2.936], [5.952, 2.616, 1.687], [1.133, 2.988, 2.179], [1.769, 7.998, 9.396]], "Si": [[6.159, 7.924, 5.472], [3.698, 8.738, 6.454], [3.66, 5.348, 0.028], [3.462, 7.908, 9.151], [3.877, 2.76, 4.656], [7.016, 9.886, 7.678], [10.199, 5.818, 5.275], [2.11, 4.199, 6.378], [8.087, 5.067, 7.012], [6.763, 6.445, 1.581], [10.051, 0.384, 3.638], [8.715, 10.193, 10.162], [5.42, 4.02, 2.374], [1.366, 6.95, 2.994], [6.253, 4.615, 9.151], [2.694, 0.302, 2.896], [1.015, 6.84, 10.324], [3.984, 0.371, 8.632], [1.07, 2.001, 8.426], [1.202, 3.935, 3.544], [9.388, 7.724, 1.065]]}}, "structure_relaxed_by_dft": {"cubic_cell_side_angstrom": 10.343, "positions_angstrom": {"Al": [[4.853, 9.154, 0.884], [5.993, 1.527, 9.783], [6.431, 2.393, 6.717], [8.883, 8.055, 5.01], [0.522, 1.446, 1.071], [4.793, 5.933, 7.244], [4.387, 8.144, 3.317], [3.859, 3.203, 8.033], [7.458, 9.114, 2.776], [8.627, 4.739, 2.51], [1.778, 9.834, 10.101], [7.734, 1.726, 1.886], [6.272, 4.913, 4.648], [8.785, 5.4, 9.866], [5.194, 0.911, 2.451], [8.744, 3.054, 4.65], [9.23, 0.629, 6.523], [8.534, 2.599, 8.767], [0.991, 8.888, 5.138], [0.913, 4.075, 0.748]], "N": [[0.311, 7.232, 4.355], [7.254, 8.02, 4.256], [4.524, 4.767, 8.993], [1.312, 10.238, 3.872], [7.455, 3.824, 5.797], [5.839, 7.859, 1.894], [9.941, 4.449, 4.148], [9.878, 1.702, 7.823], [6.627, 2.964, 8.597], [8.888, 4.421, 8.36], [9.714, 6.935, 9.91], [4.231, 1.906, 9.222], [3.977, 9.649, 2.424], [2.054, 3.118, 7.652], [3.662, 9.451, 9.793], [4.673, 8.586, 5.08], [7.394, 0.83, 6.634], [6.697, 5.17, 2.76], [2.224, 3.436, 4.812], [8.048, 1.46, 0.011], [6.967, 5.514, 0.08], [3.74, 1.543, 3.488], [4.94, 3.871, 3.984], [8.781, 6.298, 6.038], [8.347, 9.046, 1.041], [0.741, 7.613, 1.539], [4.112, 7.558, 7.674], [1.923, 5.368, 10.294]], "O": [[9.138, 9.392, 3.603], [9.804, 9.328, 6.015], [8.466, 6.638, 1.997], [0.994, 5.353, 6.318], [0.792, 2.595, 10.054], [0.032, 10.336, 10.284], [2.887, 7.287, 3.326], [5.638, 0.373, 0.784], [6.574, 5.51, 7.741], [5.72, 6.271, 5.642], [3.599, 4.826, 6.601], [9.607, 1.136, 2.252], [8.3, 9.614, 8.664], [3.851, 10.225, 7.081], [4.276, 4.676, 1.374], [9.527, 4.472, 0.956], [5.817, 0.016, 8.66], [8.181, 3.05, 2.982], [2.147, 8.472, 6.249], [1.985, 0.509, 1.347], [3.977, 6.962, 0.028], [6.736, 8.458, 6.914], [1.494, 5.301, 2.698], [9.545, 1.456, 4.854], [4.651, 2.513, 6.221], [1.975, 0.62, 8.709], [6.901, 0.498, 2.945], [5.945, 2.61, 1.696], [1.125, 2.965, 2.187], [1.766, 7.994, 9.374]], "Si": [[6.158, 7.917, 5.462], [3.698, 8.728, 6.443], [3.652, 5.341, 0.019], [3.459, 7.909, 9.141], [3.873, 2.76, 4.654], [7.003, 9.882, 7.662], [10.196, 5.821, 5.277], [2.11, 4.201, 6.376], [8.08, 5.066, 7.002], [6.753, 6.441, 1.574], [10.037, 0.38, 3.637], [8.702, 10.184, 10.151], [5.404, 4.014, 2.378], [1.381, 6.938, 2.984], [6.249, 4.599, 9.141], [2.692, 0.302, 2.9], [1.012, 6.832, 10.3], [3.911, 0.397, 8.625], [1.066, 2.009, 8.426], [1.195, 3.926, 3.545], [9.382, 7.723, 1.062]]}}, "run_times": ["melt and quench on the learned potential PET-MAD-S 1.6 (with VASP's single points, to correct its pressure), 6 runs (99 to 101 atoms): 4,607 to 5,759 s each on 4 vCPUs (AMD EPYC).", "r²SCAN+rVV10 relaxation in VASP, 6 runs (99 to 101 atoms): 295 to 819 s each on 16 vCPUs (AMD EPYC, Intel Xeon).", "r²SCAN response to a field in VASP, 4 runs (99 to 101 atoms): 339 to 1,164 s each on 16 vCPUs (AMD EPYC, Intel Xeon).", "r²SCAN+rVV10 force constants in VASP, 4 runs (99 to 101 atoms): 504 to 570 s each on 16 vCPUs (AMD EPYC).", "r²SCAN+rVV10 elastic constants in VASP, 6 runs (99 to 101 atoms): 549 to 1,100 s each on 16 vCPUs (AMD EPYC, Intel Xeon).", "HSE06 levels in VASP, 4 runs (99 to 101 atoms): 110 to 282 s each on 16 vCPUs (AMD EPYC).", "r²SCAN optical spectrum in VASP, 4 runs (99 to 101 atoms): 336 to 537 s each on 16 vCPUs (AMD EPYC)."]}